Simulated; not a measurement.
{"formula": "Ba6P3Br2Cl", "space_group": "P-3m1", "property": "relaxed structure and formation energy", "method": {"name": "r²SCAN+rVV10", "program": "dft"}, "notes": ["A learned potential took the relaxation's first steps, and DFT finished it. No distortion of lower symmetry was looked for, except any that an order of spins or orbitals brings, so the crystal may be unstable against one.", "The hull is built from a list of measured and predicted phases of these elements, in the same method. Most of those were relaxed by a learned potential and then loosely by DFT, which in a few left the potential's cell as it was.", "A label such as Ba1 counts that element's sites, in the structure's order.", "Our list of phases has no other structure of this formula, so none was compared.", "The gap in r²SCAN+rVV10 is typically 20 to 30% too narrow, by our tests."], "values": {"formation_energy_eV_per_atom": -1.9, "energy_above_hull_meV_per_atom": 0, "cohesive_energy_eV_per_atom": 4.26, "band_gap_eV": 1.37, "gap_is_direct": true, "least_direct_gap_eV": 1.37, "density_g_per_cm3": 4.26, "volume_Å3_per_atom": 36.14, "magnetic_order": "none", "dimensions_of_bonding": 3, "is_polar": false, "nearest_neighbours_Å": {"Ba–P": 3.17, "Ba–Cl": 3.37, "Ba–Br": 3.49}, "neighbours": {"Ba1 and Ba2": "3 P at 3.17 Å and 3 Br at 3.49 Å [BaP₃Br₃ octahedron, angles 84 to 95°]", "Ba3": "3 P at 3.17 Å and 3 Cl at 3.37 Å [BaP₃Cl₃ octahedron, angles 88 to 95°]", "P1 and P2": "6 Ba at 3.17 Å", "Br": "6 Ba at 3.49 Å", "Cl": "6 Ba at 3.37 Å"}, "lowest_mixture_of_other_formulas": [{"formula": "Ba2PBr", "space_group": "R-3m", "share_of_atoms": 0.667, "formation_energy_eV_per_atom": -1.852, "structure_is_by_analogy": true}, {"formula": "Ba2PCl", "space_group": "R-3m", "share_of_atoms": 0.333, "formation_energy_eV_per_atom": -1.997, "structure_is_from": "the Materials Project"}], "energy_above_that_mixture_meV_per_atom": 0}, "structure": {"cell": {"a": 4.666, "c": 23.004}, "sites": [["Ba", "2c", 0, 0, 0.2661], ["Ba", "2d", "1/3", "2/3", 0.073], ["Ba", "2d", "1/3", "2/3", 0.5881], ["P", "1a", 0, 0, 0], ["P", "2d", "1/3", "2/3", 0.339], ["Br", "2d", "1/3", "2/3", 0.8305], ["Cl", "1b", 0, 0, 0.5]], "relaxed_in": "r²SCAN+rVV10", "before_relaxation": {"source": "a guess, made by putting other elements into another crystal's structure, and relaxing or resizing it with learned potentials", "space_group": "P-3m1", "cell": {"a": 4.684, "c": 23.312}, "sites": [["Ba", "2c", 0, 0, 0.2649], ["Ba", "2d", "1/3", "2/3", 0.0721], ["Ba", "2d", "1/3", "2/3", 0.5909], ["P", "1a", 0, 0, 0], ["P", "2d", "1/3", "2/3", 0.3369], ["Br", "2d", "1/3", "2/3", 0.8311], ["Cl", "1b", 0, 0, 0.5]]}}, "notes_on_the_results": {"notes": ["Through their 3 P and 3 Br, Ba1 and Ba2 each share edges with 12 Ba, and corners with 6 Ba (Ba–P/Br–Ba 180°). Through its 3 P and 3 Cl, Ba3 shares edges with 12 Ba, and corners with 6 Ba (Ba–P/Cl–Ba 180°).", "The formation energy is relative to bcc Ba, black P (measured enthalpies usually start from red P or else from white P, which lies higher), solid Br₂ and Cl₂ molecules.", "The relaxed crystal is itself among the listed phases, one built by analogy with a form of Ba₆N₃Br₂Cl.", "No moments survive from a start with parallel spins.", "The band gap is direct, at M."], "on_the_method": {"known_error": "On compounds with a large volume per atom in our tests, it missed measured formation enthalpies by 0.06 eV per atom and volumes by 1.7% on average. Its competing phases and elements may have used any of our builds. Put on one zero, their energies agreed within 0.13 meV per atom in nine of ten, but about one magnetic run in fifty ended in another state."}}, "run_times": {"relaxation_and_ground_state": ["The learned potential PET-MAD, first guess at the structure, which DFT may not use (12 atoms): 12 s on 4 vCPUs (AMD EPYC).", "r²SCAN+rVV10 single point (12 atoms, 25 k-points, spin-polarised): 15 s on 4 vCPUs (Intel Xeon).", "r²SCAN+rVV10 relaxation (12 atoms, 25 k-points, 6 steps): 11 s on 4 vCPUs (AMD EPYC).", "r²SCAN+rVV10 relaxation (12 atoms, 144 k-points, 2 steps): 5 s on 16 vCPUs (AMD EPYC).", "r²SCAN+rVV10 single point with band energies, 2 runs (12 atoms, 25 k-points): 4 s (bands at 30 k-points) and 5 s (bands at 38 k-points) on 16 vCPUs (AMD EPYC).", "Together these used 6.3 vCPU-minutes."]}}